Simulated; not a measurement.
{"material": "amorphous Fe₈₈P₁₂", "nominal_atomic_percent": {"Fe": 88.0, "P": 12.0}, "how_its_cells_were_made": "The learned potential PET-OMat-S 1.0 cooled 4 melts of about 100 atoms (starting temperature 1600 to 1700 K) at 18 K/ps, with its pressure corrected to DFT's, to 45% of their starting temperature, and then to 300 K in a few ps. VASP, in r²SCAN at one k-point, with collinear spin from a ferromagnetic start, then relaxed each glass's atoms and volume at 0 K. So fast a quench leaves more disorder than a real glass has, and the composition may really crystallise or unmix.", "cell": "Number 1 of 4. One cell's values scatter about the glass's.", "atoms_in_the_cell": {"Fe": 88, "P": 12}, "structure": {"method": "A learned potential's quench, relaxed in r²SCAN by VASP.", "cubic_cell_side_angstrom": 10.646, "positions_angstrom": {"Fe": [[7.53, 2.65, 6.4], [4.43, 5.39, 3.43], [6.2, 4.89, 1.81], [0.92, 3.04, 2.97], [4.04, 4.55, 5.72], [4.22, 0.1, 6.58], [1.79, 7.04, 8.02], [2.62, 9.45, 5.24], [6.12, 4.51, 6.94], [8.91, 9.11, 6.36], [3.09, 3.98, 1.75], [7.91, 9.43, 3.71], [7.82, 7.46, 1.5], [1.95, 0.97, 4.38], [10.62, 9.95, 4.43], [0.21, 4.93, 8.41], [8.76, 0.77, 5.39], [10.05, 8.98, 2.4], [10.37, 5.15, 3.94], [7.86, 2.28, 8.98], [5.17, 2.4, 5.59], [9.27, 7.49, 4.27], [0.71, 8.52, 6.26], [9.68, 7.03, 7.86], [5.15, 6.91, 1.45], [5.78, 1.49, 7.93], [9.7, 3.85, 1.6], [7.9, 8.47, 9.27], [4.36, 0.57, 3.93], [1.16, 7.71, 3.79], [7.16, 6.83, 7.62], [0.32, 0.44, 6.61], [2.41, 4.8, 9.75], [8.93, 3.29, 4.39], [6.71, 0.26, 9.94], [6.07, 2.37, 0.34], [6.5, 6.97, 3.56], [8.24, 4.7, 8.22], [10.34, 6.62, 1.89], [0.87, 6.58, 10.24], [1.06, 2.7, 0.37], [3.2, 3.03, 4.08], [8.19, 9.85, 1.19], [2.72, 1.59, 2.04], [4.27, 5.96, 7.98], [4.05, 3.51, 8.12], [6.28, 9.47, 7.47], [2.69, 6.38, 1.56], [2.82, 2.11, 6.39], [3.66, 7.77, 3.39], [10.57, 1.13, 9.23], [0.58, 6.19, 5.94], [9.08, 6.11, 10.27], [0.39, 0.46, 1.5], [6.55, 6.24, 10.03], [2.22, 0.28, 10.45], [4.48, 10.06, 9.21], [2.07, 10.16, 7.89], [4.61, 4.77, 0.04], [7.92, 5.74, 5.52], [2.41, 9.92, 2.72], [4.56, 0.35, 1.05], [2.91, 6.9, 5.65], [9.06, 1.02, 2.92], [2.22, 4.78, 7.11], [5.01, 8.92, 4.99], [8.76, 1.68, 0.55], [3.53, 7.24, 10.06], [1.52, 2.66, 8.5], [3.82, 8.36, 7.33], [3.58, 2.43, 10.5], [6.67, 0.7, 2.13], [10.35, 9.36, 8.38], [2.07, 5.3, 3.86], [8.27, 5.41, 2.86], [1.5, 8.44, 1.2], [5.94, 8.84, 0.24], [5.68, 9.16, 2.61], [5.06, 2.65, 2.56], [7.59, 3.01, 2.31], [6.4, 4.23, 4.36], [0.96, 3.47, 5.6], [5.36, 6.53, 5.64], [6.5, 0.2, 5.61], [9.82, 2.55, 7.28], [7.75, 4.17, 0.09], [8.27, 0.32, 7.7], [9.95, 8.43, 10.64]], "P": [[1.52, 8.76, 9.61], [10.57, 1.71, 4.61], [3.79, 8.77, 1.22], [9.64, 4.61, 6.32], [8.96, 10.43, 9.83], [6.96, 1.9, 4.16], [5.49, 7.88, 8.87], [7.11, 8.06, 5.54], [1.05, 4.86, 1.32], [3.41, 1.29, 8.49], [9.8, 3.34, 9.7], [6.12, 3.9, 9.12]]}}, "density": {"method": "The volume that VASP's r²SCAN gave after the learned potential's quench.", "known_error": "Against 31 measured amorphous metals it was 3% high on average, and its root-mean-square error in a change was 9%.", "g_per_cm3": 7.27}}